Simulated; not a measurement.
{"formula": "Fe3Ni3Pd2", "space_group": "Pmmm", "property": "magnetic ground state among collinear orders", "method": {"name": "r²SCAN", "program": "dft", "known_error": "On metals of V to Ni other than oxides and halides in our tests, it told rightly whether a magnet has a net moment or is an antiferromagnet in 82 of 96, made strong magnets' net moments 14% too large on average, and gave moments to 13 of 22 that have no magnetic order. Its competing phases and elements may have used any of our builds. Put on one zero, their energies agreed within 0.13 meV per atom in nine of ten, but about one magnetic run in fifty ended in another state."}, "notes": ["The moments are spins alone, and a site's is that within a sphere whose radius is about 0.4 of its atom's shortest bond.", "A label such as Fe1 counts that element's sites, in the structure's order.", "Moments that are too large can reverse the polarisation's sign, as they do in iron.", "r²SCAN puts the magnetic metals Cr, Fe and Co too low in energy beside many of their compounds, so one that has been made can seem unstable, most of all where that element is among its competing phases.", "In our tests r²SCAN made most magnetic metals' net moments too large, a few by over half. A weak moment can be several times too large, and even a large one may not be real."], "caution": "Some of these results are doubtful; see the notes after them.", "structure": {"cell": {"a": 3.654, "b": 3.69, "c": 7.3}, "sites": [["Fe", "1a", 0, 0, 0], ["Fe", "2s", 0.5, 0, 0.2539], ["Ni", "1c", 0, 0, 0.5], ["Ni", "1f", 0.5, 0.5, 0], ["Ni", "1h", 0.5, 0.5, 0.5], ["Pd", "2r", 0, 0.5, 0.2533]], "relaxed_in": "r²SCAN", "starting_structure": "a calculated one from the Alexandria database"}, "values": {"magnetic_order": "ferromagnetic", "kind_of_order_is_decided_in_this_method": true, "net_moment_μB_per_formula_unit": 12.26, "magnetisation_T": 1.45, "site_moments_μB": {"Fe1": 3.09, "Fe2": 3.25, "Ni1": 0.86, "Ni2": 0.86, "Ni3": 0.87, "Pd": 0.34}, "spin_polarisation_at_fermi_level_percent": -45, "list_of_orders": [{"order": "parallel spins", "energy_meV_per_magnetic_atom": 0}, {"order": "spins opposed in none of the Fe1–Fe2 pairs at 2.60 Å, all of the Fe2–Fe2 pairs at 3.59 Å, none of the Fe1–Fe1 pairs at 3.69 Å and none of the Fe2–Fe2 pairs at 3.71 Å", "energy_meV_per_magnetic_atom": 65}, {"order": "spins opposed in none of the Fe1–Fe2 pairs at 2.60 Å, none of the Fe2–Fe2 pairs at 3.59 Å, all of the Fe1–Fe1 pairs at 3.69 Å and none of the Fe2–Fe2 pairs at 3.71 Å", "energy_meV_per_magnetic_atom": 116}, {"order": "spins opposed in all of the Fe1–Fe2 pairs at 2.60 Å, none of the Fe2–Fe2 pairs at 3.59 Å, all of the Fe1–Fe1 pairs at 3.69 Å and none of the Fe2–Fe2 pairs at 3.71 Å", "energy_meV_per_magnetic_atom": 146}]}, "ground_state": {"method": "r²SCAN", "program": "dft", "energy_above_hull_meV_per_atom": 39}, "notes_on_the_results": {"notes": ["By their coarse meshes of k-points, the list's energies can be several meV off.", "The polarisation is averaged over about 0.1 eV, and is negative since it favours the minority spin.", "This is the lowest state found from 18 collinear starts. The list's distances and energies, per Fe or Ni atom, are from rougher runs with fewer k-points, on the structure relaxed from parallel spins. With the two compared states relaxed and with the full k-points, the best other state lies 66 meV per Fe or Ni atom higher. The list leaves out further states, from +128 up."]}}